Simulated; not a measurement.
{"formula": "Ce3Al", "space_group": "P6_3/mmc", "property": "sound speeds, the Debye temperature, and rough estimates of the thermal conductivity", "method": {"name": "Christoffel's equation for sound, starting from the crystal as relaxed in revTPSS", "program": "VASP 6.6.1", "in_general": "The elastic constants, from strained cells in the ground state's own method, give the speeds and the Debye temperature. Cahill's model gives the conductivity of a glass, and Slack's formula a rough one for the crystal, with no scattering calculated and the anharmonicity guessed from Poisson's ratio. In our test on 51 measured crystals, with r²SCAN's elastic constants, Slack's was typically off by a factor of 2.6, either way. The ground state's own program gives the stresses. Our own scripts fit the elastic constants to them, and apply the published formulas."}, "values": {"longitudinal_sound_speed_of_a_polycrystal_in_km/s": null, "shear_sound_speed_of_a_polycrystal_in_km/s": null, "Debye_mean_of_the_sound_speeds_in_km/s": null, "highest_sound_speed_in_any_direction_in_km/s": null, "lowest_sound_speed_in_any_direction_in_km/s": null, "acoustic_impedance_of_a_polycrystal_in_MRayl": null, "Debye_temperature_from_the_elastic_constants_in_K": null, "least_lattice_thermal_conductivity_at_300_K_by_Cahill's_model_in_W/(m_K)": null, "lattice_thermal_conductivity_at_300_K_by_Slack's_formula_in_W/(m_K)": null}, "structure": {"cell": {"a": 6.591, "c": 5.26}, "sites": [["Ce", "6h", 0.8133, 0.6266, 0.25], ["Al", "2c", "1/3", "2/3", 0.25]], "relaxed_in": "revTPSS", "starting_structure": "a measured one from the Crystallography Open Database"}, "notes_on_the_results": {"notes": ["Sound, from the elastic constants by VASP's revTPSS: not settled, since a strained cell's calculation failed."]}, "run_times": {"this_calculation": ["The learned potential PET-OMat, finite-difference Hessian to precondition DFT's relaxation, 3 runs (8 atoms): 11 to 12 s each on 4 vCPUs (AMD EPYC), summing to 34 s.", "VASP, revTPSS relaxation in a fixed cell for the elastic constants, 2 runs (8 atoms, 1,573 k-points, spin-polarised): 94 min (4 steps) and 2.9 h (3 steps) on 32 vCPUs.", "VASP, revTPSS relaxation in a fixed cell for the elastic constants, unfinished (8 atoms, 1,573 k-points, spin-polarised): 5.0 h on 32 vCPUs (AMD EPYC).", "Together these used 302 vCPU-hours."]}}